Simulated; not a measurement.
{"formula": "CuCd3Br8", "space_group": "C2/m", "property": "band gap", "method": {"name": "HSE06, without phonons or spin–orbit coupling", "program": "dft", "known_error": "In our tests on 44 magnetic insulators of 3d metals, HSE06 missed the measured gap, mostly an edge of absorption, by 0.7 eV on average, and was usually too wide."}, "notes": ["Whether the gap is direct is judged in the zone of the magnetic cell, which is twice as large as the crystal's primitive cell and folds its bands.", "The remaining notes are on the crystal's structure and ground state.", "r²SCAN+rVV10 can choose the wrong magnetic order, or give one to a crystal that really has none."], "caution": "The crystal's structure or ground state is in some doubt; see the notes after the results.", "structure": {"cell": {"a": 13.801, "b": 7.762, "c": 7.628, "beta": 125.28}, "sites": [["Cu", "2a", 0, 0, 0], ["Cd", "2b", 0, 0.5, 0], ["Cd", "4e", 0.25, 0.25, 0], ["Br", "4i", 0.2678, 0, 0.2636], ["Br", "4i", 0.2559, 0, 0.7469], ["Br", "8j", -0.0018, 0.2225, 0.7658]], "relaxed_in": "r²SCAN+rVV10", "starting_structure": "a calculated one from the Alexandria database"}, "values": {"band_gap_eV": 2.12, "gap_type": "indirect, but nearly direct", "least_direct_gap_eV": 2.15, "sizes_of_the_largest_moments_within_atomic_spheres_μB": {"Cu": 0.58}}, "ground_state": {"method": "r²SCAN+rVV10", "program": "dft", "energy_above_hull_meV_per_atom": 22, "band_gap_eV": 0.86, "magnetic_order": "antiferromagnetic"}, "notes_on_the_results": {"notes": ["The remaining notes are on the crystal's structure and ground state.", "The crystal's relaxation moved far from the starting structure."]}, "run_times": {"this_property": ["HSE06 single point with band energies (24 atoms, 12 k-points, bands at 8 k-points, spin-polarised): 1.7 min on 32 vCPUs (Intel Xeon)."]}}